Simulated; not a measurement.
{"formula": "CuAlI2Cl2", "space_group": "C2", "property": "refractive index and optical absorption", "method": {"name": "r²SCAN+rVV10 by independent particles, moved to HSE06's gap, without excitons, local fields, phonons or spin–orbit coupling", "program": "dft", "known_error": "In our tests on 54 crystals with direct gaps over 1.2 eV, it missed the refractive index measured below the gap by 3% on average, while Abbe numbers were about a quarter too high, and absorption near the edge was often only half the measured."}, "notes": ["If p, d or f levels of I form a band edge, spin–orbit coupling mixes them, which can brighten a weak or forbidden transition, though not one that parity forbids, and can shrink the spread between polarisations.", "The onsets rest on HSE06's gap, which is too narrow in such halides, and leave out excitons, which lower a real edge and so take back part of that error. In our tests on five, that gap lay from 1.5 eV under the measured edge of absorption to 0.3 above it.", "The remaining notes are on the crystal's structure and ground state.", "r²SCAN binds monovalent Cu in halides too weakly against divalent Cu and the metal, by 0.3 to 0.5 eV for each Cu atom in our tests against measurement. So it makes the real CuCl, CuBr and CuI unstable, and halides with less Cu too stable.", "r²SCAN+rVV10 puts Cu's and Ag's filled d levels too high, so such a compound's gap is typically 1 to 2 eV too narrow, and can close."], "caution": "Some of these results are doubtful; see the notes after them.", "structure": {"cell": {"a": 8.417, "b": 10.485, "c": 5.747, "beta": 133.58}, "sites": [["Cu", "2a", 0, 0, 0], ["Al", "2b", 0, 0.2363, 0.5], ["I", "4c", 0.2449, 0.3712, 1.0067], ["Cl", "4c", 0.2028, 0.123, 0.4744]], "relaxed_in": "r²SCAN+rVV10", "starting_structure": "a calculated one from the Open Quantum Materials Database"}, "values": {"refractive_index_at_long_wavelengths": 1.89, "electronic_permittivity": 3.58, "refractive_index_at_589_nm": 1.94, "refractive_index_at_589_nm_by_polarisation": {"at 5° from a": 1.92, "along b": 1.92, "nearly perpendicular to the ab plane": 1.97}, "birefringence_at_long_wavelengths": 0.039, "birefringence_at_589_nm": 0.043, "abbe_number": 28, "onset_of_direct_absorption_at_1_per_μm_eV": 4.42, "onset_above_band_gap_eV": 0.28, "onset_of_direct_absorption_at_10_per_μm_eV": 5.02, "direct_absorption_at_589_nm_per_μm": 0, "efficiency_of_an_ideal_solar_cell_0.5_μm_thick_by_direct_absorption_percent": 0.0}, "ground_state": {"method": "r²SCAN+rVV10", "program": "dft", "energy_above_hull_meV_per_atom": 69, "magnetic_order": "none"}, "notes_on_the_results": {"notes": ["Every transition is moved up by 1.05 eV, which makes the least direct gap 4.21 eV, as in HSE06. The band gap in HSE06 is 4.14 eV, and without phonons nothing is absorbed between the two.", "The transition across r²SCAN+rVV10's least direct gap, at Γ, is weak: its Kane energy 2|p|²/m is 0.47 eV, as a mean over polarisations. The first transition at that point whose mean Kane energy is 1 eV or more lies 0.19 eV higher.", "Some polarisation reaches 1 per μm at 4.30 eV, and at 4.44 eV all of them do, a spread of 0.15 eV. The first polarisation lies at 9° from a and the last at 24° from c, 80° apart.", "Up to 11 eV, the mean ε₂, smoothed by 0.1 eV, has a peak of 6.0 at 8.8 eV.", "Spin–orbit coupling, which is left out, narrows the least direct gap by 0.10 eV, and may move the onsets by as much."]}, "run_times": {"this_property": ["HSE06 single point with band energies (6 atoms, 36 k-points, bands at 4 k-points): 26 s on 16 vCPUs (Intel Xeon).", "r²SCAN+rVV10 single point with independent-particle optics (6 atoms, 96 k-points, 48-point k-mesh for the optics, 68 bands, k·p interpolation between the k-points): 47 s on 4 vCPUs (Intel Xeon).", "r²SCAN+rVV10 single point with independent-particle optics (6 atoms, 96 k-points, 1 k-point for the optics, 14 empty bands): 57 s on 4 vCPUs (Intel Xeon).", "Together these used 14 vCPU-minutes."]}}